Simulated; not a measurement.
{"formula": "TbDyAg2S4", "space_group": "Cmm2", "property": "effective masses", "method": {"name": "r²SCAN without spin–orbit coupling or phonons, as the bare bands' conductivity masses, averaged over each edge's carriers at 300 K", "program": "Our DFT code and BoltzTraP2 26.3.1", "known_error": "We have no test with 4f electrons in the core, and in our tests against HSE06 with spin–orbit coupling, r²SCAN's mean masses were 8% off for the electrons of 12 semiconductors and 13% off for the holes of nine, which were mostly too light."}, "notes": ["A carrier's mass is the harmonic mean over directions.", "The distance to the next band is the least at one k-point, among the states within 0.1 eV of the edge.", "Real 4f levels, which are left out, can lie within the gap, and then take the place of a band edge.", "The remaining notes are on the crystal's structure and ground state.", "Tb and Dy are calculated as trivalent, with their 4f electrons held in the core, so those moments and levels are left out. Their PAW files are pslibrary's, regenerated with an added f projector that was set by agreement with VASP.", "r²SCAN puts Cu's and Ag's filled d levels too high, so such a compound's gap is typically 0.6 to 1.1 eV too narrow, and can close."], "structure": {"cell": {"a": 9.249, "b": 9.251, "c": 4.099}, "sites": [["Ag", "4c", 0.25, 0.25, 0], ["Tb", "2a", 0, 0, 0.2294], ["Dy", "2b", 0, 0.5, 0.77], ["S", "4d", 0.2015, 0, 0.7327], ["S", "4e", 0, 0.3003, 0.2662]], "relaxed_in": "r²SCAN", "starting_structure": "a calculated one from the Open Quantum Materials Database"}, "values": {"electron_mass_mₑ": 0.51, "electron_masses_by_direction_mₑ": {"along c": 0.41, "along a": 0.52, "along b": 0.67}, "electron_density_of_states_mass_mₑ": 0.5, "effective_density_of_conduction_states_at_300_K_per_cm3": 8.8e+18, "conduction_bottom_at": "Γ", "distance_to_the_next_conduction_band_eV": 0.19, "hole_mass_mₑ": 0.73, "hole_masses_by_direction_mₑ": {"along c": 0.71, "along b": 0.74, "along a": 0.74}, "hole_density_of_states_mass_mₑ": 0.71, "effective_density_of_valence_states_at_300_K_per_cm3": 1.5e+19, "valence_top_at": "Γ", "distance_to_the_next_valence_band_eV": 0.43}, "ground_state": {"method": "r²SCAN", "program": "our DFT code", "energy_above_hull_meV_per_atom": 0, "magnetic_order_without_4f_moments": "none"}, "run_times": {"this_property": ["Our DFT code, r²SCAN single point with band energies, 2 runs (8 atoms, 48 k-points): 17 s (bands at 59 k-points) and 25 s (bands at 63 k-points) on 4 vCPUs (Intel Xeon).", "Our DFT code, r²SCAN single point with band energies, 4 runs (8 atoms, 48 k-points): from 11 s (bands at 276 k-points) to 15 s (bands at 320 k-points) on 16 vCPUs (Intel Xeon), summing to 49 s.", "BoltzTraP2, band interpolation and Boltzmann transport (8 atoms, 4 bands, 570 irreducible k-points): 20 s on 4 vCPUs (AMD EPYC).", "Together these used 17 vCPU-minutes."]}}